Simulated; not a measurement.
{"formula": "ScZr4Ru5", "space_group": "P4/mmm", "property": "optical response and colour of a metal", "method": {"name": "r²SCAN", "program": "dft", "known_error": "In our tests on 21 metals, its reflectance near 633 nm missed the measured one by 4 percentage points in the median, but by 19 to 28 in copper, TiN and AuAl₂, and in an earlier test by 38 in VN."}, "notes": ["The spectrum is that of independent particles, without local fields or spin–orbit coupling. The free electrons' damping isn't calculated, but taken as 0.1 eV. The transitions between bands are smeared by 0.1 eV, and their lifetimes, which would smooth peaks and dips, are left out.", "A reflectance is a flat surface's at normal incidence, and the colour is that of its mirror reflection in daylight. They and ε are means over polarisations. The film is free-standing and has that mean ε, and the sunlight is AM1.5G. The sphere is far smaller than the wavelength, and a value for a range is a mean over photon energy. The dip is the lowest clear local minimum from 390 to 750 nm, and its place is only rough.", "The lowest plasmon is taken as the first energy at which ε₁ rises through zero with an ε₂ under 2, or under 5 if that zero is sharp. The strongest peak of energy loss can lie far higher. Over 8 eV ε₁ often grazes zero, so the plasmon can be many eV wide, and another zero could have counted. Its energy hasn't been tested against measurement."], "structure": {"cell": {"a": 3.25, "c": 16.244}, "sites": [["Sc", "1a", 0, 0, 0], ["Zr", "2g", 0, 0, 0.1961], ["Zr", "2g", 0, 0, 0.3989], ["Ru", "1d", 0.5, 0.5, 0.5], ["Ru", "2h", 0.5, 0.5, 0.1015], ["Ru", "2h", 0.5, 0.5, 0.3001]], "relaxed_in": "r²SCAN", "starting_structure": "a calculated one from the Open Quantum Materials Database"}, "values": {"unscreened_plasma_energy_of_free_electrons_eV": 4.65, "least_unscreened_plasma_energy_over_polarisations_eV": 4.23, "polarisation_of_plasmon_and_onset": "across c", "lowest_plasmon_eV": 11.63, "interband_onset_eV": null, "reflectance_percent": {"450 nm": 47, "550 nm": 47, "633 nm": 54, "650 nm": 55}, "permittivity_at_633_nm": {"ε1": 2.9, "ε2": 23}, "dip_in_reflectance": {"wavelength_nm": 470, "reflectance_percent": 47}, "interband_ε2": {"0.5 eV": 29, "0.75 eV": 23, "1 eV": 20, "1.25 eV": 24, "1.5 eV": 28, "2 eV": 22, "3 eV": 20, "5 eV": 13}, "colour_CIELAB": {"L*": 75, "a*": 4, "b*": 2, "C*": 4}, "sunlight_absorbed_by_an_opaque_piece_percent": 45, "daylight_through_a_10_nm_film_percent": 24, "width_of_hyperbolic_range_eV": 0.0, "absorption_of_a_small_sphere_in_water_um2_per_um3": {"400 to 700 nm": 10, "700 to 1350 nm": 4.5}, "mean_interband_ε2_from_800_to_2500_nm": 24}, "ground_state": {"method": "r²SCAN", "program": "dft", "energy_above_hull_meV_per_atom": 9, "magnetic_order": "none"}, "notes_on_the_results": {"notes": ["The free electrons' plasma energy is 4.65 eV (4.8 across c and 4.2 along c). The plasmon is given for light polarised across c, where the crystal conducts best. That polarisation's ε₁ first rises through zero at 0.94 eV, but with an ε₂ of 22 that is too damped to count as a plasmon. The lowest zero that is sharp, or has little loss, is the plasmon at 11.63 eV.", "Up to 8 eV, the mean ε₂ of the transitions between bands has local peaks of 30 at 1.6 eV and 23 at 3.7 eV. For light polarised across c, the ε₂ of the transitions between bands is already over 1 at 0.3 eV, the lowest energy that is looked at, so no onset is given. A clear window, in which it stays under 1 just above the plasmon, is looked for only where the plasmon lies under 5 eV.", "The absorption of a small sphere of it in water has no strong, clear peak between 0.5 and 5 eV, but rises to 40 μm² per μm³ by 5 eV. The sphere's plasmon needs ε₁ near −3.5 and a small ε₂.", "From 1.86 eV to 1.92 eV, ε₁ is negative for one polarisation and positive for another. But to count as hyperbolic it has to be larger in size than ε₂ in both, and no such range is 0.05 eV wide. Within that stretch it comes nearest at 1.88 eV, where ε is 5.4 + 25i across c and −0.13 + 23i along c."]}, "run_times": {"this_property": ["r²SCAN single point with independent-particle optics (10 atoms, 507 k-points, 173 bands, k·p interpolation between the k-points): 2.8 min on 4 vCPUs (AMD EPYC)."]}}